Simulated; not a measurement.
{"formula": "RbLa2CuSe3S", "space_group": "Cmcm", "property": "band gap", "method": {"name": "HSE06, without phonons or spin–orbit coupling, but for the values that name the coupling", "program": "dft", "known_error": "In our tests on 80 compounds of Cu or Ag, HSE06 missed the measured gap by 0.35 eV on average, and was usually too narrow."}, "notes": ["Coordinates of k are in the reciprocal axes of the conventional cell."], "structure": {"cell": {"a": 4.246, "b": 14.645, "c": 14.548}, "sites": [["Rb", "4c", 0, 0.0968, 0.25], ["La", "8f", 0, 0.3645, 0.0651], ["Cu", "4c", 0, 0.8381, 0.25], ["Se", "4a", 0, 0, 0], ["Se", "8f", 0, 0.2664, 0.6173], ["S", "4c", 0, 0.4194, 0.25]], "relaxed_in": "r²SCAN+rVV10", "starting_structure": "a calculated one from the Open Quantum Materials Database"}, "values": {"band_gap_eV": 1.85, "gap_type": "direct", "valence_top_at": "zone-boundary point k = (0, 1, 0)", "conduction_bottom_at": "zone-boundary point k = (0, 1, 0)", "least_direct_gap_eV": 1.85, "band_gap_with_spin_orbit_eV": 1.82}, "ground_state": {"method": "r²SCAN+rVV10", "program": "dft", "energy_above_hull_meV_per_atom": 19, "band_gap_eV": 1.26, "magnetic_order": "none"}, "notes_on_the_results": {"notes": ["The valence bands are as high at Γ, to within 0.01 eV.", "The gap with spin–orbit coupling is HSE06's, less the 0.03 eV that the coupling takes from the gap in r²SCAN on this structure."]}, "run_times": {"this_property": ["HSE06 single point with band energies (16 atoms, 40 k-points, bands at 2 k-points): 83 s on 32 vCPUs (Intel Xeon).", "r²SCAN single point, 2 runs (16 atoms): 16 s (24 k-points) and 61 s (80 k-points) on 4 vCPUs (Intel Xeon).", "r²SCAN single point with band energies (16 atoms, 24 k-points, bands at 60 k-points): 26 s on 16 vCPUs (Intel Xeon).", "r²SCAN single point with band energies, 2 runs (16 atoms, 24 k-points): 33 s (bands at 9 k-points) and 71 s (bands at 25 k-points) on 4 vCPUs (Intel Xeon).", "r²SCAN+SOC single point with band energies (16 atoms, 24 k-points, with a search for the band edges over many further k-points): 28 s on 16 vCPUs (Intel Xeon).", "Together these used 71 vCPU-minutes.", "Of these, the runs added for a study of the band edges with spin–orbit coupling (methods run: r²SCAN, r²SCAN+SOC) used 26 vCPU-minutes.", "A calculation may also rest on runs that weren't added for it."]}}